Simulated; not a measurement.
{"formula": "Cu2CdSiTeS3", "space_group": "Cm", "property": "surface energy and band edges", "of": {"face": "(0 0 1)", "terminations": ["half a plane of Cu, with 2 S at 1.14 Å beneath it as cut", "half a plane of Cu, with Te at 1.32 Å beneath it as cut"]}, "method": {"name": "r²SCAN on a slab", "program": "dft"}, "notes": ["The cut leaves half of one plane on each side, and a face that ends in a whole plane can have very different values.", "The cut breaks 9.5 Cu–S (2.31 to 2.33 Å) and 3.2 Cu–Te (2.57 Å) bonds per nm², for the two new faces together.", "The slab's two sides differ, so its energy and stress are their means, and any pair of numbers is in the order of the terminations.", "The slab is bare and stoichiometric. A learned potential (PET-OMat) chose its cut.", "The values leave out spin–orbit coupling.", "The remaining notes are on the crystal's structure and ground state.", "r²SCAN puts Cu's and Ag's filled d levels too high, so such a compound's gap is typically 0.6 to 1.1 eV too narrow, and can close."], "caution": "Some of these results are doubtful; see the notes after them.", "values": {"mean_surface_energy_J_per_m2": null, "ionisation_energy_eV": null, "electron_affinity_eV": null}, "structure": {"cell": {"a": 7.997, "b": 7.938, "c": 6.551, "beta": 125.76}, "sites": [["Cu", "4b", 0, 0.2243, 0], ["Cd", "2a", 0.4897, 0, 0.4568], ["Si", "2a", 0.9613, 0, 0.4619], ["Te", "2a", 0.3454, 0, 0.7517], ["S", "2a", 0.8821, 0, 0.7249], ["S", "4b", 0.3495, 0.2834, 0.2149]], "relaxed_in": "r²SCAN", "starting_structure": "a calculated one from the Open Quantum Materials Database", "slab": {"atoms": 32, "thickness_A": 21.3, "surface_cell": {"a": 5.63, "b": 5.63, "gamma": 90.4}}}, "ground_state": {"method": "r²SCAN", "program": "dft", "energy_above_hull_meV_per_atom": 58, "magnetic_order": "none"}, "notes_on_the_results": {"notes": ["As cut, the slab has an electric field inside, from a polar cut or from charge that passes between its sides, and it wasn't relaxed. Another termination of this face needn't have one. Such a field tilts a slab's levels, and makes its energy depend on its thickness. So its figures are unreliable, and none is given as a value."], "on_the_method": {"known_error": "None applies, since it gives no value."}}, "run_times": {"this_property": ["The learned potential PET-OMat, first guess at the structure, which DFT may not use (8 atoms): 11 s on 4 vCPUs (AMD EPYC).", "The learned potential PET-OMat, screening and relaxations of candidate slabs, 4 runs (at most 128 atoms): from 70 s (1 face) to 6.1 min (13 faces) on 16 vCPUs (AMD EPYC), summing to 11 min.", "r²SCAN single point, 10 runs: from 8 s (8 atoms, 64 k-points) to 87 s (32 atoms, 8 k-points, cell with vacuum) on 4 vCPUs, summing to 6.6 min.", "r²SCAN single point, 15 runs: from 17 s (48 atoms, 4 k-points, cell with vacuum) to 7.8 min (80 atoms, 48 k-points, cell with vacuum) on 16 vCPUs, summing to 35 min.", "r²SCAN single point (48 atoms, 15 k-points, cell with vacuum): 4 s on one H100 GPU.", "r²SCAN relaxation in a fixed cell, 4 runs (cell with vacuum): from 38 s (48 atoms, 6 k-points, 7 steps) to 3.8 min (64 atoms, 12 k-points, 7 steps) on 16 vCPUs, summing to 7.0 min.", "r²SCAN relaxation in a fixed cell, 2 runs (6 k-points, cell with vacuum, 7 steps): 65 s (32 atoms) and 2.4 min (48 atoms) on 4 vCPUs.", "r²SCAN single point with band energies, 3 runs (cell with vacuum): from 1.9 min (48 atoms, 8 k-points, bands at 22 k-points) to 4.5 min (80 atoms, 6 k-points, bands at 17 k-points) on 16 vCPUs (Intel Xeon), summing to 9.8 min.", "r²SCAN single point with band energies, 2 runs (8 atoms, bands at 1 k-point): 8 s (45 k-points) and 12 s (100 k-points) on 4 vCPUs (Intel Xeon 6975P-C).", "HSE06 single point with band energies (8 atoms, 100 k-points, bands at 2 k-points): 28 s on 16 vCPUs (AMD EPYC).", "HSE06 single point, 3 runs (cell with vacuum): from 94 s (48 atoms, 4 k-points) to 4.7 min (48 atoms, 6 k-points) on 16 vCPUs (Intel Xeon), summing to 7.8 min.", "Together these used 20 vCPU-hours and 4 s of an H100.", "These runs were for 5 cuts of its faces together."]}}